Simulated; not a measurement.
{"formula": "CuCrO2", "space_group": "R-3m", "property": "relaxed structure and ground state", "method": {"name": "SCAN", "program": "VASP 6.6.1", "in_general": "The crystal is relaxed with density functional theory in VASP, a plane-wave PAW code, using SCAN, a meta-GGA functional, with spin. DFT starts from a learned potential's guess (PET-MAD or PET-OMat) where that lies near the starting structure, and from the starting structure too where the guess goes far. A few collinear magnetic orders are tried wherever a moment survives, and the relaxation keeps the starting symmetry unless such an order lowers it. All this is at 0 K, for perfectly ordered crystals, without zero-point energy, spin–orbit coupling, a Hubbard U or long-range dispersion forces. VASP gives the energies, forces and stresses, and our own optimiser moves the atoms and the cell, with the stress corrected for the finite cutoff."}, "structure": {"cell": {"a": 2.956, "c": 17.089}, "sites": [["Cu", "3a", 0, 0, 0], ["Cr", "3b", 0, 0, 0.5], ["O", "6c", 0, 0, 0.1074]], "relaxed_in": "SCAN", "starting_structure": "a measured one from the Crystallography Open Database", "before_relaxation": {"space_group": "R-3m", "cell": {"a": 2.973, "c": 17.1}, "sites": [["Cu", "3a", 0, 0, 0], ["Cr", "3b", 0, 0, 0.5], ["O", "6c", 0, 0, 0.1079]]}}, "values": {"volume_Å3_per_atom": 10.78, "density_g_per_cm3": 5.68, "formation_energy_eV_per_atom": -1.823, "band_gap_eV": 2.11, "least_direct_gap_eV": 2.21, "magnetic_order": "antiferromagnetic", "net_spin_moment_μB_per_formula_unit": 0.0, "largest_atomic_spin_moment_μB": 2.38}, "measured": ["Measured at an unlisted temperature: a = 2.973 Å and c = 17.100 Å (Zeitschrift für Kristallographie 211, 482, 1996; COD 8104066). The relaxed volume is 1.2% smaller. In the measured cell, the relaxed fractional coordinates put every atom within 0.01 Å of its measured place."], "notes_on_the_results": {"notes": ["Relaxed CuCrO₂: space group R-3m, 4 atoms in the primitive cell, 10.78 Å³ per atom, 5.68 g/cm³", "Neighbours: Cu has 2 O at 1.83 Å (180° apart). Cr has 6 O at 1.98 Å [CrO₆ octahedron, angles 84 to 96°]. O has 1 Cu at 1.83 Å and 3 Cr at 1.98 Å. The shortest Cu–Cu distance is 2.96 Å, Cr–Cr 2.96 Å and Cu–Cr 3.32 Å.", "Formation energy: −1.823 eV per atom, from fcc Cu (space group Fm-3m), antiferromagnetic bcc Cr (space group Im-3m) and O₂ molecules.", "Magnetism: antiferromagnetic, with no net moment. Spins are opposed in 2/3 of the Cr–Cr pairs at 2.96 Å. The spins form alternating (101) layers, 2.5 Å apart. The moments within atomic spheres, whose radii are about 0.4 of each atom's shortest bond and so grow with it, are Cr ±2.38 μB.", "This is the lowest state found from nine collinear starts. On the structure relaxed from parallel spins, rougher runs with fewer k-points give the states these energies in meV per Cr, by the share of Cr–Cr pairs that are opposed: this order (2/3 at 2.98 Å, 2/3 at 5.16 Å, 1/3 at 5.91 Å and none at 5.96 Å), −8.4; 2/3 at 2.98 Å, 2/3 at 5.16 Å, half at 5.91 Å and none at 5.96 Å, −5.8; 2/3 at 2.98 Å, 1/3 at 5.16 Å, 1/3 at 5.91 Å and 2/3 at 5.96 Å, −5.6; 2/3 at 2.98 Å, 2/3 at 5.16 Å, 2/3 at 5.91 Å and none at 5.96 Å, −5.6; parallel, 0. With each relaxed and with the full k-points, this state lies 16.6 meV per Cr below parallel spins. The list leaves out further states, from −3.7 up.", "This order strains the crystal by up to 0.8%, which is averaged out in the structure above.", "Band gap (SCAN): 2.11 eV, indirect. The least direct gap is 2.21 eV. That is in the zone of the magnetic cell, which is twice as large as the crystal's primitive cell and folds its bands."]}, "run_times": {"this_calculation": ["VASP, SCAN single point, 13 runs: from 56 s (4 atoms, 108 k-points, spin-polarised, light settings) to 10 min (16 atoms, 32 k-points, spin-polarised, light settings) on 4 vCPUs (AMD EPYC), summing to 44 min.", "VASP, SCAN single point, 3 runs (spin-polarised): from 2.8 min (8 atoms, 256 k-points) to 4.9 min (16 atoms, 64 k-points, light settings) on 16 vCPUs, summing to 12 min.", "The learned potential PET-OMat, finite-difference Hessian to precondition DFT's relaxation, 2 runs: 6 s (4 atoms) and 8 s (8 atoms) on 4 vCPUs (AMD EPYC).", "VASP, SCAN relaxation (4 atoms, 108 k-points, spin-polarised, 3 steps): 4.6 min on 4 vCPUs (AMD EPYC).", "VASP, SCAN relaxation (8 atoms, 60 k-points, spin-polarised, 4 steps): 8.4 min on 16 vCPUs (AMD EPYC).", "VASP, SCAN single point with band energies (8 atoms, 256 k-points, bands at 287 k-points, spin-polarised): 18 min on 16 vCPUs (AMD EPYC).", "Together these used 13 vCPU-hours."]}}